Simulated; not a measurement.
{"formula": "Na4Sb3AsSe8", "space_group": "R-3m", "property": "orbital make-up of the electronic states", "method": {"name": "r²SCAN+rVV10, with Löwdin's projections of the states", "program": "our DFT code", "known_error": "In our tests on 61 crystals, our DFT code and VASP agreed within 0.05 eV on a centre and 1 point on a share nine times in ten, but another choice of orbitals often changes a share by 10 to 60% of itself, and typically moves a centre by 0.1 eV, or by 0.3 for an early metal's d and 0.7 for a metal's p."}, "notes": ["Our DFT code projects the states on free atoms' orbitals, made orthogonal by Löwdin's method, and our own script averages over energy, so counts and shares are approximate.", "A shell's centre is the mean energy of the middle 80% of its filled states, over all its element's atoms, and its marks are the means around their 10% and 90% points. Its count includes its share of the bonds, so a formally empty shell has one too.", "Energies are from the valence-band top, and states are counted down to −17 eV. A shell may have gaps between its marks, so its centre is a mean and needn't be a level. Weight in a distant band can pull a mark far out, and the centre too.", "The shares of the highest filled and the lowest empty state are means over any states that are degenerate with them. Those within 0.3 eV can differ, since a flatter band nearby can outweigh that state.", "The rest of the states lies in shells that aren't named, such as most elements' outer s, or in no orbital, as between the atoms. Most metals' empty p shells aren't projected on, so their neighbours' counts and shares take in part of that weight.", "These states are calculated without spin–orbit coupling, which would split Sb 5p and Se 4p.", "The remaining notes are on the crystal's structure and ground state.", "Without spin–orbit coupling, a narrow gap in r²SCAN+rVV10 of a compound of Sb, Te, Hg or Tl can be too wide as well as too narrow."], "structure": {"cell": {"a": 8.108, "c": 20.854}, "sites": [["Na", "3a", 0, 0, 0], ["Na", "9e", 0.5, 0, 0], ["Sb", "9d", 0.5, 0, 0.5], ["As", "3b", 0, 0, 0.5], ["Se", "6c", 0, 0, 0.2461], ["Se", "18h", 0.16, 0.84, 0.5766]], "relaxed_in": "r²SCAN+rVV10", "starting_structure": "a calculated one from the Alexandria database"}, "values": {"filled_shells": {"Sb 5s": {"electrons_per_atom": 2.0, "centre_eV": -8.02, "lower_mark_eV": -12.3, "upper_mark_eV": -0.5}, "Sb 5p": {"electrons_per_atom": 2.4, "centre_eV": null, "lower_mark_eV": null, "upper_mark_eV": -2.4}, "As 4s": {"electrons_per_atom": 2.0, "centre_eV": -10.23, "lower_mark_eV": -14.1, "upper_mark_eV": -2.0}, "As 4p": {"electrons_per_atom": 2.6, "centre_eV": null, "lower_mark_eV": null, "upper_mark_eV": -2.6}, "Se 4p": {"electrons_per_atom": 4.7, "centre_eV": -2.46, "lower_mark_eV": -5.2, "upper_mark_eV": -0.7}}, "shares_within_0.3_eV_of_the_valence_band_top_percent": {"Se 4p": 78, "Sb 5s": 18, "Sb 5p": 1, "the rest": 3}, "shares_within_0.3_eV_of_the_conduction_band_bottom_percent": {"Sb 5p": 34, "As 4p": 27, "Se 4p": 13, "the rest": 26}, "shares_of_the_highest_filled_state_percent": {"Se 4p": 79, "Sb 5s": 18, "the rest": 2}, "shares_of_the_lowest_empty_state_percent": {"Sb 5p": 36, "As 4p": 29, "Se 4p": 4, "the rest": 31}}, "ground_state": {"method": "r²SCAN+rVV10", "program": "our DFT code", "energy_above_hull_meV_per_atom": 40, "magnetic_order": "none"}, "notes_on_the_results": {"notes": ["Part of Sb 5p lies far down, among the s bands, which pull its lower mark down to −11.1 eV, and can pull its centre too, which comes out at −4.33 eV, so neither is given as a value.", "Part of As 4p lies far down, among the s bands, which pull its lower mark down to −10.2 eV, and can pull its centre too, which comes out at −4.37 eV, so neither is given as a value."]}, "run_times": {"this_property": ["Our DFT code, r²SCAN+rVV10 single point with density of states (16 atoms, 5×5×5 k-mesh, 9×9×9 k-mesh for the density of states): 22 s on 16 vCPUs (AMD EPYC)."]}}